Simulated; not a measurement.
{"formula": "Mg3WN4", "space_group": "Pmn2_1", "property": "large polarons", "method": {"name": "r²SCAN, by Fröhlich's model and Feynman's solution of it, from the band masses, the Born charges and the vibrations at Γ", "program": "dft", "known_error": "In our tests on six simple semiconductors and halides, the electrons' coupling lay within 20% of the value that follows from measurements in five (listed by Devreese, arXiv:cond-mat/0004497) and was half of it in CuCl (whose measured phonon we took from memory), and holes, edges of d or f bands and compounds of Pb, Bi or Po weren't tested."}, "notes": ["Spin–orbit coupling is left out. Where the edge is made of the p, d or f levels of W, it can change a mass severalfold, and the other values change with the mass.", "Masses are in electron masses, at the polar phonons' energy from each band edge, and α is the Fröhlich coupling. The model leaves out short-range forces, which can trap a carrier whatever its α.", "Here k is in the reciprocal vectors of the cell that is given.", "The remaining notes are on the crystal's structure and ground state.", "The gap in r²SCAN is typically 20 to 30% too narrow, by our tests."], "structure": {"cell": {"a": 6.734, "b": 5.821, "c": 5.244}, "sites": [["Mg", "2a", 0, 0.1622, 0], ["Mg", "4b", 0.2477, 0.3312, 0.4994], ["W", "2a", 0, 0.8295, 0.4911], ["N", "2a", 0, 0.1361, 0.5978], ["N", "2a", 0, 0.8271, 0.1378], ["N", "4b", 0.2308, 0.6772, 0.5986]], "relaxed_in": "r²SCAN", "starting_structure": "a calculated one from the Open Quantum Materials Database"}, "values": {"electron_frohlich_coupling": null, "electron_polaron_binding_meV": null, "electron_polaron_mass_m_e": null, "hole_frohlich_coupling": null, "hole_polaron_binding_meV": null, "hole_polaron_mass_m_e": null, "mean_longitudinal_polar_phonon_meV": 84}, "ground_state": {"method": "r²SCAN", "program": "dft", "energy_above_hull_meV_per_atom": 0, "magnetic_order": "none"}, "notes_on_the_results": {"notes": ["ε∞ is 4.57 and ε₀ is 8.80, and 1/ε∞ − 1/ε₀, as a mean over directions, is 0.105. The longitudinal polar modes that screen most lie between 43 and 109 meV.", "Electrons, at the zone-boundary point k = (0.5, 0, 0.5): the conductivity mass is 2.7, and α uses ⟨√m⟩² = 3.4, over 2 bands. Summed over the polar modes, α is 2.49, and with a mean phonon of 84 meV the length √(ħ/2mω) is 3.7 Å. The polaron is bound by 216 meV, and its mass is 4.8. With the band's anisotropy, the coupling is taken to add to the polaron's mass as α = 2.83 would in a round band. The bands' mixing, which is left out, would make the polaron heavier. By direction and band, the masses run from about 1.2 to 13 or more, so one mass stands for them only roughly. So heavy a carrier, with so short a length, may really be a small polaron, which this model doesn't describe. None of these numbers for the electrons counts as a value, since in r²SCAN another valley, or a flat stretch of the band, lies within 0.05 eV of their edge, and the model leaves that out.", "Holes, at a point near k = (0, 0, 0.38): the conductivity mass is 1.9, and α uses ⟨√m⟩² = 2.2. Summed over the polar modes, α is 2.02, and with a mean phonon of 84 meV the length √(ħ/2mω) is 4.5 Å. That is only a few atomic spacings, so the model's values are rough, and the carrier may well trap itself and hop. The polaron is bound by 174 meV, and its mass is 2.8. None of these numbers for the holes counts as a value, since in r²SCAN another valley, or a flat stretch of the band, lies within 0.05 eV of their edge, and the model leaves that out."]}, "run_times": {"this_property": ["r²SCAN DFPT Γ-point phonons, permittivity and Born charges with their ground state (16 atoms, 48 k-points, 192-point k-mesh for the field's response in a reduced basis): 7.6 min on 16 vCPUs (AMD EPYC).", "r²SCAN single point with band energies, 8 runs (16 atoms, 48 k-points): from 6 s (bands at 11 k-points) to 48 s (bands at 52 k-points) on 4 vCPUs, summing to 3.8 min.", "r²SCAN single point with band energies (16 atoms, 48 k-points, bands at 106 k-points): 21 s on 16 vCPUs (AMD EPYC).", "Together these used 2.4 vCPU-hours."]}}